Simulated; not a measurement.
{"what": "Modifying a surface, as before an etch: added HF, on a rearranged form of amorphous SiO₂ with F", "coverage": "8 HF molecules in the cell, which is 5.5 per nm²", "series": "The coverage changes, through 1, 2, 4, 6 and 8 in the cell.", "method": "Plane-wave PAW DFT in our DFT code, with a smooth cutoff centred on 570 eV, a Γ-centred 2×2 mesh, a dipole correction, and Gaussian smearing of 0.02 eV, extrapolated to zero. Slabs and gases were relaxed in r²SCAN+rVV10. RPBE, rev-vdW-DF2 and HSE06 are single points on the r²SCAN+rVV10 structures and lattice, and of those only rev-vdW-DF2 has dispersion. The cell keeps the untreated lattice, so a modified layer can be strained. Energies have no zero-point, thermal or spin–orbit terms, and none is a barrier. Each slab's energy had a search for lower electronic states, spin-polarised ones included (a lighter one in HSE06). Each gas is the lowest of a few shapes, in each functional's own lowest spin, which needn't be the measured ground state.", "starting_surface": "F₆H₆O₅₄Si₂₉, over 145.1 Å². The slab was cut from a glass that the learned potential PET-MAD-S 1.6 quenched from the melt, and that r²SCAN+rVV10 relaxed to zero stress. Its lower part is held, and the cut bonds there are capped with H or OH. That potential chose which silanols to condense, and annealed the top, and r²SCAN+rVV10 then chose among several forms. F took the place of every silanol's OH, and one Si bears two. This is one patch of 1.5 nm² of one glass, whose sites differ from each other and from other patches'. It has strained small rings, and hollows about 5 Å deep. Its highest filled level lies at its back. All that, and any count in its name, describes the surface as it was first made. A further search with nothing added, on learned potentials and then in DFT, found a rearranged form, which is the start here. Its energy against the first, in eV a cell, is -1.61 in r²SCAN+rVV10, -1.81 in RPBE and -1.60 in rev-vdW-DF2. Back bonds broken: 3 Si–O. New ones: 3 Si–O. Atoms other than H, N, O, S and halogens that lie over 1.2 Å from the first places that they best match: 5 Si (up to 2.1 Å). Its top, from which heights count, lies 0.7 Å above the first form's. A real surface needn't have this form.", "search": "Basin hopping with short anneals, on the learned potentials PET-MAD-XS and PET-MAD-S (1.6), which have no spin, tried 9,992 structures, with the added atoms on the surface, in its bonds and beneath it. From the lowest, 400 more were tried on another learned potential. The lowest from a search that began on the surface as it was first made was a start and a candidate too. The surface's own atoms could move, but none was added or lost. A structure didn't count if a molecule had come off (but for a hydride that hydrogen bonds hold), if two like added atoms had bonded, if one lay among the held atoms, or if it stood over 6 Å above the starting top. DFT calculated 22 of them and relaxed 16, with PET-MAD-S choosing the optimiser's steps. The lowest in this cell needn't be the real surface's form, nor one that it can reach.", "known_errors": "This surface's values haven't been checked against measurements. On elemental metals, r²SCAN+rVV10 overbound 14 measured adatoms by a mean 12% of their bonds (0.41 eV), and RPBE erred by 5%. Against nine measured enthalpies of reactions among main-group gases, the bare electronic energies were off by a mean 2% (0.16 eV) in r²SCAN+rVV10, 8% in RPBE, 5% in rev-vdW-DF2 and 2% in HSE06. Against four of tungsten's fluorides, which also lack spin–orbit coupling, r²SCAN+rVV10 overbound by a mean 7% (0.9 eV). Removal energies haven't been checked against measurements, and aren't etch rates. They can jump by several eV between coverages, with how well the hole heals. Of about 1,600 whose remaining atoms another calculation also reached, a fifth were over 10% lower with the rest in its lowest known form. RPBE's removal energies can be far below the others'. In one test each on Si, TiN and HfO₂, relaxing the slabs in RPBE at its own volume raised them by 1, 5 and 19% (up to 0.65 eV), which closed under a fifth of that difference. A second search, twice as hard and from another seed, ended over 0.05 eV a cell above or below the first in 3 of 78 plain overlayers, and in 33 of 76 rebuilt layers. Those 33 differed by a median 3% of the mean reaction energy (0.04 eV), and four by over 10%. On the same structures and one k-point, VASP differed from our DFT code by a mean 0.7% in both 173 reaction energies (0.01 eV) and 100 removal energies (0.03 eV). Lower structures can still have been missed. A rebuilt layer's shift of levels depends on the structure that its search ended in, which all the methods share. In 76 such layers a second search moved it by a mean 22% (0.24 eV) in r²SCAN+rVV10, and by up to 2 eV, with a change of sign. It moved 78 plain overlayers' shifts by a mean 4%, and seven of those by 0.05 to 0.5 eV.", "lowest_structure_in_r²SCAN+rVV10": "Back bonds broken in the cell: 9. Added atoms that lie beneath a neighbour, other than H on N, O or a halogen: 1. Atoms other than H, N, O, S and halogens that lie over 1.2 Å from the starting places that they best match: 4 Si (up to 2.9 Å; 1 lifted by over 1.5 Å, and at most 1.9). Still whole: 0 of the 8 HF. New bonds among the surface's own atoms: 1 Si–O. Formed, and still on the surface: 3 H₂O.", "reaction_energies_eV (negative is downhill)": [{"reaction": "HF(g) → HF(surface, split or whole)", "mean_from_the_starting_surface": {"r²SCAN+rVV10": -0.77, "RPBE": -0.55, "rev-vdW-DF2": -0.7, "HSE06": -0.62}, "methods_on_its_sign": "they agree", "mean_from_6_to_8_in_the_cell": {"r²SCAN+rVV10": -0.78, "RPBE": -0.53, "rev-vdW-DF2": -0.68, "HSE06": -0.63}}], "taking_off_an_atom": {"about": "The energy to take one atom of the surface into the gas, alone or with ligands from within 5 Å. PET-MAD-S ranked up to 12 unlike atoms that have enough within that reach, mostly with only their own and the nearest others, and DFT relaxed what the easiest of those left behind. That had no further search, so each value is an upper bound on its reaction's energy in this cell. A lone atom was taken from a modified site. Bonds and moves are net changes, since a like atom can drop into the hole. Only these products were tried.", "from_this_surface": [{"leaves_as": "SiF₄(g)", "its_unpaired_electrons_in_r²SCAN+rVV10": 0, "energy_eV": {"r²SCAN+rVV10": 0.9, "RPBE": 0.2, "rev-vdW-DF2": 0.74, "HSE06": 0.46}, "methods_on_the_sign": "they agree", "bonds_cut": {"Si–O": 1, "Si–F": 1}, "net_bonds_gained_by_the_rest": {"Si–O": 1}, "its_ligands": "It had 3 of its 4 ligands, and took 1 from other atoms.", "atoms_tried": 6, "largest_move_of_the_rest_Å": 5.15}, {"leaves_as": "H₂O(g)", "its_unpaired_electrons_in_r²SCAN+rVV10": 0, "energy_eV": {"r²SCAN+rVV10": 0.69, "RPBE": 0.35, "rev-vdW-DF2": 0.63, "HSE06": 0.53}, "methods_on_the_sign": "they agree", "its_ligands": "It had 2 of its 2 ligands already.", "atoms_tried": 6, "largest_move_of_the_rest_Å": 0.49}]}, "the_modified_layer": {"about": "All in r²SCAN+rVV10, as means over each group. For the surface's own atoms, two numbers are the values before and after the modification. Bonds are judged by distance. A back bond joins two of the starting surface's atoms, other than H and terminal groups, and counts as broken once it's 25% longer or another atom has gone into it. ICOHP (more negative for a stronger covalent bond, and not a bond energy) and the bond order ICOBI come from our DFT code's own, still provisional projection, and compare only between bonds of the same elements. Bader's charges are left out where their basins are in doubt. Löwdin's depend on the projection, and show only trends.", "added_atoms": [{"atoms": "7 F, bonded to 1 Si", "height_over_those_Å": 0.42, "Bader_charge_e": -0.86, "Löwdin_charge_e": -0.47, "F–Si": {"length_Å": 1.571, "ICOHP_eV": -9.09, "ICOBI": 0.68}}, {"atoms": "1 F, bonded to 1 Si, with at least one of those over 0.6 Å above it", "height_over_those_Å": -0.82, "Bader_charge_e": -0.86, "Löwdin_charge_e": -0.46, "F–Si": {"length_Å": 1.565, "ICOHP_eV": -9.22, "ICOBI": 0.7}}, {"atoms": "8 H, bonded to 1 O", "height_over_those_Å": 0.06, "Bader_charge_e": 0.63, "Löwdin_charge_e": 0.41, "H–O": {"length_Å": 0.974, "ICOHP_eV": -9.29, "ICOBI": 0.75}}], "lowest_and_highest_added_atom_over_the_starting_top_Å": [-3.47, 0.24], "mean_distance_to_the_nearest_like_added_atom_Å": {"H": 1.71, "F": 3.03}, "the_surface's_atoms": [{"atoms": "2 O, bonded to 1 H of the added atoms", "rise_Å": 0.09, "Bader_charge_e": [-1.68, -1.5], "change_of_Löwdin_charge_e": 0.06, "back_bonds_an_atom": {"before": 2.0, "kept": 1.0, "broken": 1.0}, "kept_back_bonds": {"to": "Si", "length_Å": [1.614, 1.593], "ICOHP_eV": [-9.03, -9.76], "ICOBI": [0.753, 0.878]}}, {"atoms": "2 O, bonded to 2 H of the added atoms", "rise_Å": 0.84, "Bader_charge_e": [-1.68, -1.24], "change_of_Löwdin_charge_e": 0.14, "back_bonds_an_atom": {"before": 2.0, "kept": 0.0, "broken": 2.0}}, {"atoms": "1 lifted O, bonded to 2 H of the added atoms", "rise_Å": 2.24, "Bader_charge_e": [-1.68, -1.19], "change_of_Löwdin_charge_e": 0.14, "back_bonds_an_atom": {"before": 2.0, "kept": 0.0, "broken": 2.0}}, {"atoms": "2 Si, bonded to 1 F of the added atoms", "rise_Å": 0.34, "Bader_charge_e": [3.37, 3.38], "change_of_Löwdin_charge_e": 0.06, "back_bonds_an_atom": {"before": 3.0, "kept": 2.0, "broken": 1.0}, "kept_back_bonds": {"to": "O", "length_Å": [1.612, 1.599], "ICOHP_eV": [-9.04, -9.33], "ICOBI": [0.756, 0.801]}}, {"atoms": "2 Si, bonded to 2 F of the added atoms", "rise_Å": -0.26, "Bader_charge_e": [3.37, 3.39], "change_of_Löwdin_charge_e": 0.11, "back_bonds_an_atom": {"before": 3.0, "kept": 1.0, "broken": 2.0}, "kept_back_bonds": {"to": "O", "length_Å": [1.621, 1.594], "ICOHP_eV": [-8.88, -9.38], "ICOBI": [0.748, 0.798]}}, {"atoms": "1 lifted Si, bonded to 2 F of the added atoms", "rise_Å": 1.88, "Bader_charge_e": [3.37, 3.39], "change_of_Löwdin_charge_e": 0.14, "back_bonds_an_atom": {"before": 3.0, "kept": 1.0, "broken": 2.0}, "kept_back_bonds": {"to": "O", "length_Å": [1.607, 1.589], "ICOHP_eV": [-9.09, -9.36], "ICOBI": [0.767, 0.79]}}], "broken_back_bonds_in_the_cell": 9, "held_by_hydrogen_bonds_alone": {"H₂O": 3}}, "levels_eV": {"about": "The edges are the highest filled and lowest empty levels on the mesh, from the vacuum over the top face. The whole slab's are often states of its untreated back, so the upper half's take only levels with a third or more of their weight above about the starting slab's middle, and can jump by 1 eV or more as a level crosses that share. They are a thin slab's, which may be surface states, and aren't the bulk's ionisation energy or electron affinity.", "edges": {"r²SCAN+rVV10": {"before": {"whole_slab": [-9.01, -2.43], "upper_half": [-9.15, -2.43]}, "after": {"whole_slab": [-8.51, -2.33], "upper_half": [-8.51, -2.33]}}, "HSE06": {"before": {"whole_slab": [-9.98, -2.27], "upper_half": [-10.05, -1.92]}, "after": {"whole_slab": [-9.52, -2.12], "upper_half": [-9.52, -2.12]}}}, "rise_of_the_vacuum_level_over_the_held_atoms'_potential": {"r²SCAN+rVV10": -0.19, "RPBE": -0.18, "rev-vdW-DF2": -0.19, "HSE06": -0.19}}, "other_structures": {"others_that_r²SCAN+rVV10_relaxed_to_within_0.01_to_0.2_eV_a_cell": 1, "some_with_other_sites_or_bonds (which needn't be the next lowest)": [{"r²SCAN+rVV10_energy_above_this_one_eV_a_cell": 2.26, "added_atoms": "8 F bonded to 1 H; 8 H bonded to 1 F. Broken bonds of the surface's own: 0."}]}, "structure": {"about": "Relaxed in r²SCAN+rVV10, in Cartesian Å, and without its 38 deepest atoms.", "cell": [[12.048, 0.0, 0.0], [-0.184, 12.041, 0.0], [0.0, 0.0, 30.0]], "added": ["F 5.52 0.52 12.95", "F 3.18 11.24 12.85", "H 6.28 7.37 12.84", "F 8.35 7.41 12.67", "H 5.50 6.11 12.44", "H 11.41 8.99 12.39", "H 1.17 10.36 12.27", "H 4.09 7.87 12.08", "H 1.83 8.98 12.01", "F 3.14 5.31 11.72", "F 0.79 4.42 11.67", "F 8.76 0.41 11.08", "H 3.60 8.39 10.70", "F 4.63 2.34 10.43", "H 0.55 9.25 10.31", "F 4.53 4.58 9.24"], "others": ["F 5.41 10.05 13.21", "F 1.23 6.64 12.79", "O 5.39 7.02 12.72", "O 10.46 8.87 12.59", "Si 4.71 11.22 12.46", "O 0.98 9.47 11.95", "F 11.15 0.84 11.81", "Si 9.45 8.03 11.71", "O 3.33 8.29 11.62", "Si 1.64 5.74 11.58", "F 5.89 4.34 11.38", "O 4.89 11.07 10.89", "O 10.15 6.84 10.87", "F 8.61 8.89 10.69", "Si 10.24 0.47 10.57", "F 10.04 4.36 10.20", "O 1.34 6.47 10.19", "Si 5.45 3.62 10.06", "O 10.50 11.08 10.00", "Si 9.99 5.83 9.63", "O 10.41 1.63 9.47", "O 0.19 9.19 9.39", "Si 4.43 10.91 9.36", "O 6.75 3.23 9.22", "O 3.05 11.73 9.17", "O 4.34 9.31 9.03", "O 8.52 5.99 8.94", "Si 11.51 10.52 8.87", "Si 0.85 6.03 8.71", "O 11.27 6.00 8.64", "O 0.48 11.73 8.55", "O 6.54 7.84 8.51", "O 1.48 4.54 8.45", "O 5.54 11.47 8.36", "O 7.73 0.95 8.26", "O 1.98 1.91 8.21", "Si 2.10 0.29 8.16", "O 8.10 10.46 8.11", "Si 10.30 2.21 7.98", "Si 7.48 2.51 7.98", "Si 7.87 7.09 7.94", "Si 5.12 8.38 7.93", "O 8.97 3.14 7.81", "Si 7.01 11.57 7.71", "O 9.10 8.09 7.70", "O 4.16 7.10 7.65", "O 1.48 7.04 7.61", "O 11.64 3.03 7.60", "Si 1.19 3.20 7.59", "O 10.68 10.16 7.52", "Si 9.20 9.62 7.24", "O 10.19 1.00 6.91", "Si 2.83 7.09 6.72", "O 2.31 11.82 6.69", "O 6.54 2.61 6.68", "O 5.33 9.28 6.56", "O 7.40 6.45 6.53"]}, "beyond_DFT": {"method": "The RPA is exact exchange and the random-phase approximation's correlation on PBEsol's orbitals, in our DFT code, as single points without spin on the r²SCAN+rVV10 structures, and rSE adds renormalised single excitations. The slabs have one shifted k-point, or 2×2 where that needed a large correction, and 10 Å or more of vacuum, and the response a cutoff of 200 eV, with our DFT code's own corrections for the mesh and that cutoff. A 2×2 mesh moved three such energies by at most 2%, and six with large corrections by 1 to 22% (about 0.02 eV at most). 400 eV moved three on Si(100) by about 1%. These values haven't been checked against measurements.", "k_mesh": "1×1", "reaction": "HF(g) → HF(surface, split or whole)", "mean_from_the_starting_surface_eV": {"RPA": -0.64, "RPA+rSE": -0.74}}, "run_times": ["r²SCAN+rVV10 relaxation of the starting surface in our DFT code, with other functionals' single points, 2 runs (95 atoms): 427 to 536 s each on 16 vCPUs (AMD EPYC).", "r²SCAN+rVV10 relaxations of a gas in our DFT code, with other functionals' single points, 3 runs (2 to 5 atoms): 69 to 1,851 s each on 8 vCPUs (AMD EPYC).", "relaxations with the treatment undone, on the learned potential PET-MAD-S (1.6): 31 s on 16 vCPUs (AMD EPYC).", "HSE06 single points in our DFT code, from r²SCAN+rVV10's states, 2 runs (95 to 108 atoms): 1,355 to 1,672 s each on 32 vCPUs (AMD EPYC, AMD EPYC 9755).", "basin hopping on the learned potentials PET-MAD-XS and PET-MAD-S (1.6), 3 runs (111 atoms): 2,415 to 5,529 s each on 16 vCPUs (AMD EPYC, Intel Xeon).", "random changes to structures, with no calculation, 2 runs: 7 to 10 s each on 4 vCPUs (AMD EPYC, Intel Xeon).", "relaxations with a learned potential, and not DFT, 2 runs (111 atoms): 43 to 44 s each on one shared H100.", "r²SCAN+rVV10 relaxations of a coverage's candidates in our DFT code, with other functionals' single points (111 atoms): 5,341 s on 16 vCPUs (Intel Xeon).", "r²SCAN+rVV10 relaxations of the surfaces that products leave behind, in our DFT code, with other functionals' single points (108 atoms): 1,248 s on 16 vCPUs (Intel Xeon).", "the RPA on PBEsol's orbitals, in our DFT code, 2 runs (95 to 111 atoms): 63 to 69 s each on one H100.", "the RPA on PBEsol's orbitals, in our DFT code (2 atoms): 10 s on one H200."]}